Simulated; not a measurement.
{"formula": "Pm6ZnSi2S14", "space_group": "P3", "property": "orbital make-up of the electronic states", "method": {"name": "r²SCAN, with Löwdin's projections of the states", "program": "our DFT code", "known_error": "In our tests on 61 crystals, our DFT code and VASP agreed within 0.05 eV on a centre and 1 point on a share nine times in ten, but another choice of orbitals often changes a share by 10 to 60% of itself, and typically moves a centre by 0.1 eV, or by 0.3 for an early metal's d and 0.7 for a metal's p."}, "notes": ["Our DFT code projects the states on free atoms' orbitals, made orthogonal by Löwdin's method, and our own script averages over energy, so counts and shares are approximate.", "A shell's centre is the mean energy of the middle 80% of its filled states, over all its element's atoms, and its marks are the means around their 10% and 90% points. Its count includes its share of the bonds, so a formally empty shell has one too.", "In our tests against measurement (in arXiv:1505.05245 and arXiv:2007.11150), r²SCAN put the d states of Zn and Cd 1.6 to 3.2 eV too high.", "Energies are from the valence-band top, and states are counted down to −17 eV. A shell may have gaps between its marks, so its centre is a mean and needn't be a level. Weight in a distant band can pull a mark far out, and the centre too.", "The shares of the highest filled and the lowest empty state are means over any states that are degenerate with them. Those within 0.3 eV can differ, since a flatter band nearby can outweigh that state.", "The rest of the states lies in shells that aren't named, such as most elements' outer s, or in no orbital, as between the atoms. Most metals' empty p shells aren't projected on, so their neighbours' counts and shares take in part of that weight.", "The d shell of Pm is wide enough to take in part of the neighbours' states, so its weight in the filled states can be too high.", "The remaining notes are on the crystal's structure and ground state.", "Pm is calculated as trivalent, with its 4f electrons held in the core, so their moment and levels are left out. Its PAW file is pslibrary's, regenerated with an added f projector that was set by agreement with VASP.", "The gap in r²SCAN is usually too narrow, but the 4f levels that are left out, above all Pr's and Tb's, can really lie inside a wide gap, and make the real one narrower still."], "values": {"filled_shells": {"Pm 5d": {"electrons_per_atom": 1.8, "centre_eV": null, "lower_mark_eV": null, "upper_mark_eV": -0.9}, "Zn 3d": {"electrons_per_atom": 10.0, "centre_eV": -6.03, "lower_mark_eV": -6.1, "upper_mark_eV": -5.8}, "Si 3p": {"electrons_per_atom": 2.2, "centre_eV": null, "lower_mark_eV": null, "upper_mark_eV": -2.8}, "S 3p": {"electrons_per_atom": 4.7, "centre_eV": -2.1, "lower_mark_eV": -4.5, "upper_mark_eV": -0.5}}, "shares_within_0.3_eV_of_the_valence_band_top_percent": {"S 3p": 91, "Pm 5d": 4, "Zn 3d": 1, "the rest": 3}, "shares_within_0.3_eV_of_the_conduction_band_bottom_percent": {"Pm 5d": 80, "S 3p": 6, "Si 3p": 2, "the rest": 12}, "shares_of_the_highest_filled_state_percent": {"S 3p": 96, "Pm 5d": 1, "the rest": 3}, "shares_of_the_lowest_empty_state_percent": {"Pm 5d": 81, "S 3p": 3, "Si 3p": 3, "the rest": 12}}, "structure": {"cell": {"a": 10.117, "c": 5.703}, "sites": [["Pm", "3d", 0.1243, 0.356, 0], ["Pm", "3d", 0.3572, 0.232, 0.4954], ["Zn", "1a", 0, 0, 0.7508], ["Si", "1b", "1/3", "2/3", 0.4151], ["Si", "1c", "2/3", "1/3", 0.907], ["S", "1b", "1/3", "2/3", 0.7818], ["S", "1c", "2/3", "1/3", 0.2744], ["S", "3d", 0.0868, 0.2454, 0.5261], ["S", "3d", 0.1117, 0.5885, 0.2704], ["S", "3d", 0.2466, 0.1617, 0.0045], ["S", "3d", 0.5233, 0.1114, 0.7643]], "relaxed_in": "r²SCAN", "starting_structure": "a guess, made by putting other elements into another crystal's structure, and relaxing or resizing it with learned potentials"}, "ground_state": {"method": "r²SCAN", "program": "our DFT code", "energy_above_hull_meV_per_atom": 0, "magnetic_order_without_4f_moments": "none"}, "notes_on_the_results": {"notes": ["Part of Pm 5d lies far down, among the s bands, which pull its lower mark down to −11.3 eV, and can pull its centre too, which comes out at −3.25 eV, so neither is given as a value.", "Part of Si 3p lies far down, among the s bands, which pull its lower mark down to −12.5 eV, and can pull its centre too, which comes out at −6.89 eV, so neither is given as a value."]}, "run_times": {"this_property": ["Our DFT code, r²SCAN single point with density of states (23 atoms, 45 k-points, 490-point k-mesh for the density of states): 2.6 min on 16 vCPUs (Intel Xeon)."]}}